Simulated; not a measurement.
{"formula": "Zn2TiO4", "space_group": "Imma", "property": "orbital make-up of the electronic states", "method": {"name": "r²SCAN, with Löwdin's projections of the states", "program": "our DFT code", "known_error": "In our tests on 61 crystals, our DFT code and VASP agreed within 0.05 eV on a centre and 1 point on a share nine times in ten, but another choice of orbitals often changes a share by 10 to 60% of itself, and typically moves a centre by 0.1 eV, or by 0.3 for an early metal's d and 0.7 for a metal's p."}, "notes": ["Our DFT code projects the states on free atoms' orbitals, made orthogonal by Löwdin's method, and our own script averages over energy, so counts and shares are approximate.", "A shell's centre is the mean energy of the middle 80% of its filled states, over all its element's atoms, and its marks are the means around their 10% and 90% points. Its count includes its share of the bonds, so a formally empty shell has one too.", "What a shell has below the lowest energy that is counted, as in the 2s bands of N, O and F, is left out, so its count can be short.", "In our tests against measurement (in arXiv:1505.05245 and arXiv:2007.11150), r²SCAN put the d states of Zn and Cd 1.6 to 3.2 eV too high.", "Energies are from the valence-band top, and states are counted down to −12 eV, or −17 for Zn 3d. A shell may have gaps between its marks, so its centre is a mean and needn't be a level. Weight in a distant band can pull a mark far out, and the centre too.", "The shares of the highest filled and the lowest empty state are means over any states that are degenerate with them. Those within 0.3 eV can differ, since a flatter band nearby can outweigh that state.", "The rest of the states lies in shells that aren't named, such as most elements' outer s, or in no orbital, as between the atoms. Most metals' empty p shells aren't projected on, so their neighbours' counts and shares take in part of that weight.", "The remaining notes are on the crystal's structure and ground state.", "The gap in r²SCAN is typically 20 to 30% too narrow, by our tests."], "caution": "The crystal's structure or ground state is in some doubt; see the notes after the results.", "values": {"filled_shells": {"Zn 3d": {"electrons_per_atom": 9.9, "centre_eV": -4.75, "lower_mark_eV": -5.9, "upper_mark_eV": -2.5}, "Ti 3d": {"electrons_per_atom": 1.9, "centre_eV": -4.02, "lower_mark_eV": -6.1, "upper_mark_eV": -1.7}, "O 2p": {"electrons_per_atom": 5.1, "centre_eV": -3.25, "lower_mark_eV": -5.9, "upper_mark_eV": -0.9}}, "shares_within_0.3_eV_of_the_valence_band_top_percent": {"O 2p": 76, "Zn 3d": 20, "Ti 3d": 3, "the rest": 1}, "shares_within_0.3_eV_of_the_conduction_band_bottom_percent": {"Ti 3d": 80, "O 2p": 11, "the rest": 9}, "shares_of_the_highest_filled_state_percent": {"O 2p": 80, "Zn 3d": 19, "the rest": 1}, "shares_of_the_lowest_empty_state_percent": {"Ti 3d": 80, "O 2p": 6, "the rest": 14}}, "structure": {"cell": {"a": 5.883, "b": 5.96, "c": 8.612}, "sites": [["Zn", "4c", 0.25, 0.25, 0.25], ["Zn", "4e", 0, 0.25, 0.6388], ["Ti", "4a", 0, 0, 0], ["O", "8h", 0, 0.0131, 0.2255], ["O", "8i", 0.2246, 0.25, 0.997]], "relaxed_in": "r²SCAN", "starting_structure": "a calculated one from the Materials Project"}, "ground_state": {"method": "r²SCAN", "program": "our DFT code", "energy_above_hull_meV_per_atom": 31, "magnetic_order": "none"}, "notes_on_the_results": {"notes": ["The remaining notes are on the crystal's structure and ground state.", "Another structure of this formula, a measured one (COD 1544334) in space group P4_322, lies 19 meV per atom below the crystal."]}, "run_times": {"this_property": ["Our DFT code, r²SCAN single point with density of states (14 atoms, 6×6×6 k-mesh, 13×13×13 k-mesh for the density of states): 21 s on 16 vCPUs (AMD EPYC)."]}}